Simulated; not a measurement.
{"formula": "PbTiWO6", "space_group": "P-31c", "property": "Bader charges", "method": {"name": "r²SCAN, with Bader's analysis of the density", "program": "our DFT code", "known_error": "In our tests on over 100 crystals, our DFT code's and VASP's mean charges of an element differed by 0.01 e in the median, and by about 0.3 e at most, in perchlorates, where our DFT code's match a calculation with all the electrons."}, "notes": ["A Bader charge is not an oxidation state: in a salt it's usually smaller, and in an alloy it also counts how the atoms share the space.", "Our own script averages the atoms' charges, and gives any maximum of the density on a bond between two like atoms of a non-metal or metalloid to those atoms.", "The values leave out spin–orbit coupling.", "The remaining notes are on the crystal's structure and ground state.", "The gap in r²SCAN is typically 20 to 30% too narrow, by our tests.", "With spin–orbit coupling a gap in r²SCAN is usually too narrow, so it needn't be nearer the real one than the gap without."], "structure": {"cell": {"a": 5.179, "c": 10.664}, "sites": [["Pb", "2b", 0, 0, 0], ["Ti", "2c", "1/3", "2/3", 0.25], ["W", "2d", "2/3", "1/3", 0.25], ["O", "12i", 0.0055, 0.3887, 0.6486]], "relaxed_in": "r²SCAN", "starting_structure": "a calculated one from the Alexandria database"}, "values": {"mean_charges_e": {"Pb": 1.58, "Ti": 2.34, "W": 3.13, "O": -1.17}, "mean_basin_volumes_Å3": {"Pb": 21.6, "Ti": 6.8, "W": 8.7, "O": 14.5}}, "ground_state": {"method": "r²SCAN", "program": "our DFT code", "energy_above_hull_meV_per_atom": 32, "magnetic_order": "none"}, "run_times": {"this_property": ["Our DFT code, r²SCAN single point with Bader charges (18 atoms, 196 k-points): 33 s on 4 vCPUs (Intel Xeon)."]}}